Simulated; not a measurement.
{"formula": "ZrNiSn", "space_group": "F-43m", "property": "an error bar on a formation energy", "method": {"name": "BEEF-vdW's ensemble, starting from the crystal as relaxed in r²SCAN", "program": "VASP 6.6.1", "settings": {"compare": "elements"}, "run_in": "BEEF-vdW", "as_run": ["Energies in BEEF-vdW, by VASP. Each spread is one standard deviation over its ensemble of functionals, with the structures and densities held.", "The crystal was relaxed again in BEEF-vdW, without spin, as its ground state had no moments, and its volume grew by 2.9%."], "by_quantity": ["formation energy: BEEF-vdW, with its ensemble's spread"], "in_general": "The crystal, its elements and competing phases are relaxed in BEEF-vdW, a trained functional with an ensemble of variants (Wellendorff et al., 2012). Of our 124 nonmagnetic compounds, 65% had a measured enthalpy within one spread. BEEF-vdW's formation enthalpies were 0.18 eV per atom too shallow for insulators, 0.12 for carbides, nitrides and borides, and about right for intermetallics. The spread misses errors that all variants share, as in NiO. VASP gives the energies, their parts, forces and stresses, and ASE makes the ensemble's members from the parts. Our own scripts step the structures to their minima, take differences between phases, and work out the members' spread and shares."}, "notes": ["Energies in BEEF-vdW, by VASP. Each spread is one standard deviation over its ensemble of functionals, with the structures and densities held.", "It wasn't set against any competing phase."], "structure": {"cell": {"a": 6.114}, "sites": [["Zr", "4a", 0, 0, 0], ["Ni", "4c", 0.25, 0.25, 0.25], ["Sn", "4b", 0.5, 0.5, 0.5]], "relaxed_in": "r²SCAN", "starting_structure": "a calculated one from the Materials Project"}, "values": {"formation_energy_in_BEEF-vdW_in_eV_per_atom": -0.638, "spread_of_the_formation_energy_over_BEEF-vdW's_ensemble_in_eV_per_atom": 0.108}, "notes_on_the_results": {"notes": ["The crystal was relaxed again in BEEF-vdW, without spin, as its ground state had no moments, and its volume grew by 2.9%.", "Formation energy: −0.638 eV per atom, with a spread of 0.108, from hcp Zr (space group P6_3/mmc), ferromagnetic fcc Ni (space group Fm-3m) and grey Sn (space group Fd-3m)."], "on_the_method": {"uncertainty_of_the_calculation": {"formation energy": "0.11 eV per atom"}}}, "run_times": {"this_calculation": ["VASP, BEEF-vdW single point, 3 runs (3 atoms): from 18 s (5×5×5 k-mesh, light settings) to 30 s (7×7×7 k-mesh) on 16 vCPUs (Intel Xeon), summing to 78 s.", "The learned potential PET-OMat, finite-difference Hessian to precondition DFT's relaxation (3 atoms): 7 s on 4 vCPUs (Intel Xeon).", "VASP, BEEF-vdW relaxation (3 atoms, 6×6×6 k-mesh, 7 steps): 1.9 min on 16 vCPUs (Intel Xeon).", "VASP, BEEF-vdW single point with its error ensemble, 4 runs: from 27 s (3 atoms, 7×7×7 k-mesh) to 40 s (1 atom, 21×21×21 k-mesh, spin-polarised) on 16 vCPUs, summing to 2.1 min.", "Together these used 85 vCPU-minutes."]}}